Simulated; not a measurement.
{"material": "Au₅Sn on α-Ga₂O₃(0001)", "family": "contacts to zinc oxide and gallium oxide", "design": {"semiconductor": "alpha-Ga2O3", "face": "(0001)", "contact": "Au5Sn"}, "name": "Au₅Sn on α-Ga₂O₃(0001)", "semiconductor": "alpha-Ga2O3", "semiconductor_face": "(0001)", "contact": "Au5Sn", "contact_structure": "relaxed from COD 1510571", "contact_space_group": "R32", "spin": "none, so any magnetic order is left out", "terminating_element": null, "segregated_element": null, "method": "Periodic cells of alternating semiconductor and contact, each with two interfaces and its own orientation of the contact, which takes the strain. The learned potential PET-MAD chose each cell's endings and arrangement. Our DFT code then relaxed all but the semiconductor's middle in r²SCAN (PAW, 480 eV). A barrier joins r²SCAN's Fermi level to the bulk's HSE06 band edges through the electrostatic potential in that middle, with spin–orbit coupling in the valence edge. It and the interface energy are means of the cell's two interfaces. The interface energy is against the bulk semiconductor and the strained contact, whose strain energy is the learned potential's, at the chemical potentials given, which are in the middle of any range that is left free, and against the pure element for any added atoms. That with no reservoir has each cell at the potentials that favour it least, of those that the two crystals allow. A relaxation has settled once its forces are under 0.12 eV/Å and the next step promises under 0.03 eV, or once they are under 0.35 eV/Å and two steps have gained under 0.03 eV.", "check_against_measurements": {"summary": "This method failed its comparison with measurements on such contacts. Against published electron barriers of 28 contacts on ZnO and β-Ga₂O₃, it was 0.57 eV off (root mean square), and 0.28 eV too low on average. The difference between two contacts was 0.75 eV off, which is worse than the 0.25 eV of predicting none, as it makes barriers vary with the metal far more than measured ones do. Compounds and interface energies are unchecked. That comparison came before the search was made to favour stoichiometric faces, and a rerun of most of its cases was still worse than predicting none. The calculated gaps of ZnO and β-Ga₂O₃ are only 2.50 and 4.19 eV, against a measured 3.35 (as quoted in Allen's thesis, University of Canterbury, 2008) and 4.88 (as quoted by Mock et al., Physical Review B 96, 245205, 2017), so hole barriers are probably too low. So these values are this method's, and aren't known to be a real contact's.", "properties": {}}, "notes": ["every interface is clean and at 0 K; the search lets the outer 3 to 4 Å of each crystal mix, which for a reactive metal can take up most or all of the contact, as that may be only 11 Å thick", "the search is short and can miss the lowest arrangement, and the barriers have no image lowering or band bending", "the k-mesh is shifted to leave out the zone's centre, so states at a band's very edge aren't sampled; a negative barrier means that the Fermi level lies in the band, and its size is rough", "VASP supplied the band edges' small steps from the k-mesh to the true extrema, and the spin–orbit shift", "in choosing the cells, any more or less O than a stoichiometric face has was priced at whichever end of the semiconductor's range of chemical potentials favours it least"], "electron_barrier_eV": 1.63, "hole_barrier_eV": 3.0, "hse06_band_gap_eV": 4.62, "interface_energy_J_per_m2": 0.66, "interface_energy_with_no_reservoir_J_per_m2": 0.7, "values_are": "means over the cells", "cells_without_a_result": 0, "barrier_standard_error_eV": 0.19, "barrier_standard_error_is": "from the 0.27 eV by which such a contact's cells usually scatter", "chemical_potentials_against_the_elements_eV": {"Ga": -2.59, "O": -1.72, "Au": -0.02, "Sn": -0.09}, "cells": [{"contact_face": "(0001)", "contact_strains_percent": [-2.8, -2.8], "area_angstrom2": 43.0, "formula": "Au32Ga40O60Sn9", "electron_barrier_eV": 1.59, "hole_barrier_eV": 3.04, "interface_energy_J_per_m2": 0.62, "rough_electron_barriers_at_the_semiconductors_upper_and_lower_faces_from_the_field_in_its_middle_eV": [1.8, 1.37], "k_mesh": [6, 4, 1], "largest_force_eV_per_angstrom": 0.089, "relaxation_settled": true, "thickest_mixed_layer_angstrom": 0.0, "contact_atoms": 41, "contact_atoms_over_3.6_angstrom_from_the_semiconductors": 33, "structure_from_the_learned_potential": {"lattice_angstrom": [[4.984, 0.0, 0.0], [0.0, 8.633, 0.0], [0.602, 1.558, 41.84]], "species": ["Au", "Au", "Au", "Au", "Au", "Au", "Sn", "Sn", "Au", "Au", "Au", "Sn", "Ga", "Ga", "O", "O", "O", "O", "O", "O", "Ga", "Ga", "Ga", "Ga", "O", "O", "O", "O", "O", "O", "Ga", "Ga", "Ga", "Ga", "O", "O", "O", "O", "O", "O", "Ga", "Ga", "Ga", "Ga", "O", "O", "O", "O", "O", "O", "Ga", "Ga", "Ga", "Ga", "O", "O", "O", "O", "O", "O", "Ga", "Ga", "Ga", "Ga", "O", "O", "O", "O", "O", "O", "Ga", "Ga", "Ga", "Ga", "O", "O", "O", "O", "O", "O", "Ga", "Ga", "Ga", "Ga", "O", "O", "O", "O", "O", "O", "Ga", "Ga", "Ga", "Ga", "O", "O", "O", "O", "O", "O", "Ga", "Ga", "Ga", "Ga", "O", "O", "O", "O", "O", "O", "Ga", "Ga", "Sn", "Sn", "Au", "Au", "Au", "Au", "Au", "Au", "Au", "Au", "Au", "Au", "Au", "Sn", "Sn", "Au", "Au", "Au", "Au", "Au", "Au", "Au", "Au", "Au", "Au", "Sn", "Sn", "Au", "Au"], "cartesian_positions_angstrom": [[1.681, 2.884, -14.897], [4.209, 1.456, -14.868], [1.71, 8.602, -14.83], [4.235, 4.314, -14.727], [1.709, 5.784, -14.7], [4.181, 7.175, -14.68], [2.517, 4.253, -12.437], [0.031, 0.037, -12.376], [2.52, 1.418, -12.329], [0.024, 2.924, -12.118], [2.532, 7.132, -12.099], [0.015, 5.712, -10.636], [2.497, 7.32, -9.624], [0.029, 2.74, -9.613], [4.215, 4.407, -9.055], [1.544, 5.759, -9.037], [4.251, 7.06, -9.015], [4.052, 1.34, -8.984], [1.745, 2.834, -8.984], [1.648, 0.12, -8.948], [2.489, 4.312, -8.117], [4.989, -0.001, -8.057], [2.493, 1.449, -7.758], [4.984, 5.751, -7.523], [3.238, 5.64, -6.782], [3.259, 3.004, -6.774], [3.46, 8.63, -6.756], [0.966, 4.326, -6.741], [0.757, 7.293, -6.725], [0.792, 1.314, -6.72], [-0.003, 2.858, -5.911], [2.497, 7.213, -5.887], [4.984, 0.014, -5.29], [2.492, 4.302, -5.296], [1.736, 8.5, -4.485], [4.222, 1.574, -4.489], [1.51, 2.876, -4.492], [4.23, 4.192, -4.506], [1.741, 5.88, -4.499], [4.008, 7.194, -4.499], [2.492, 1.439, -3.657], [0.0, 5.755, -3.657], [0.0, 2.878, -3.064], [2.492, 7.194, -3.064], [0.757, 4.445, -2.24], [3.249, 2.75, -2.24], [0.979, 1.439, -2.24], [3.249, 0.128, -2.24], [0.757, 7.066, -2.24], [3.471, 5.755, -2.24], [2.492, 4.316, -1.417], [0.0, 0.0, -1.417], [2.492, 1.439, -0.823], [0.0, 5.755, -0.823], [4.228, 1.311, 0.0], [1.736, 3.006, 0.0], [4.005, 4.316, 0.0], [1.736, 5.627, 0.0], [4.228, 7.322, 0.0], [1.513, 8.633, 0.0], [0.0, 2.878, 0.823], [2.492, 7.194, 0.823], [2.492, 4.316, 1.417], [4.984, 8.633, 1.417], [3.249, 5.884, 2.24], [0.757, 4.188, 2.24], [3.471, 2.878, 2.24], [0.757, 1.567, 2.24], [3.249, 8.505, 2.24], [0.979, 7.194, 2.24], [0.0, 5.755, 3.064], [2.492, 1.439, 3.064], [0.0, 2.878, 3.657], [2.492, 7.194, 3.657], [1.733, 2.748, 4.492], [4.23, 4.446, 4.494], [1.512, 5.759, 4.493], [4.227, 7.064, 4.496], [1.74, 0.126, 4.494], [4.006, 1.441, 4.493], [2.49, 4.318, 5.295], [4.987, 8.632, 5.302], [-0.005, 5.756, 5.904], [2.498, 1.44, 5.901], [3.25, 3.014, 6.726], [0.765, 1.305, 6.732], [3.477, 8.633, 6.733], [0.978, 4.317, 6.74], [3.24, 5.631, 6.746], [0.756, 7.318, 6.748], [0.002, 2.865, 7.532], [2.492, 7.209, 7.543], [2.49, 4.303, 8.127], [0.004, 0.015, 8.146], [4.202, 1.562, 8.961], [4.231, 4.216, 8.972], [4.019, 7.185, 8.985], [1.529, 2.882, 8.996], [1.726, 8.502, 9.011], [1.742, 5.87, 9.031], [4.98, 5.76, 9.79], [2.497, 1.43, 9.976], [0.005, 2.882, 10.303], [2.492, 7.192, 10.361], [3.342, 2.746, 11.188], [0.948, 1.531, 11.214], [3.23, 0.049, 11.22], [3.455, 5.757, 11.276], [0.735, 4.445, 11.276], [0.763, 7.092, 11.295], [4.96, 0.124, 11.811], [2.505, 4.205, 11.833], [0.007, 5.802, 12.93], [2.466, 1.379, 14.175], [4.954, 0.021, 14.294], [2.513, 4.202, 14.296], [2.466, 7.024, 14.418], [1.561, 2.798, 16.631], [4.077, 4.233, 16.693], [4.116, 7.099, 16.744], [4.078, 1.396, 16.713], [1.57, 5.638, 16.72], [1.587, 8.557, 16.803], [0.659, 1.559, 19.268], [3.167, 5.865, 19.346], [3.157, 0.109, 19.353], [0.668, 4.419, 19.231], [0.664, 7.297, 19.349], [3.154, 2.986, 19.376], [4.826, 5.895, 21.882], [2.312, 1.568, 21.875], [2.325, 7.326, 21.91], [4.823, 3.007, 21.872], [4.822, 0.134, 21.903], [2.329, 4.457, 21.878], [3.163, 0.144, 24.439], [0.658, 4.457, 24.381], [0.667, 7.332, 24.545], [3.154, 3.016, 24.417], [3.161, 5.916, 24.472], [0.664, 1.559, 24.468]]}, "structure_relaxed_in_r2scan": {"lattice_angstrom": [[4.984, 0.0, 0.0], [0.0, 8.633, 0.0], [0.622, 1.557, 41.882]], "species": ["Au", "Au", "Au", "Au", "Au", "Au", "Sn", "Sn", "Au", "Au", "Au", "Sn", "Ga", "Ga", "O", "O", "O", "O", "O", "O", "Ga", "Ga", "Ga", "Ga", "O", "O", "O", "O", "O", "O", "Ga", "Ga", "Ga", "Ga", "O", "O", "O", "O", "O", "O", "Ga", "Ga", "Ga", "Ga", "O", "O", "O", "O", "O", "O", "Ga", "Ga", "Ga", "Ga", "O", "O", "O", "O", "O", "O", "Ga", "Ga", "Ga", "Ga", "O", "O", "O", "O", "O", "O", "Ga", "Ga", "Ga", "Ga", "O", "O", "O", "O", "O", "O", "Ga", "Ga", "Ga", "Ga", "O", "O", "O", "O", "O", "O", "Ga", "Ga", "Ga", "Ga", "O", "O", "O", "O", "O", "O", "Ga", "Ga", "Ga", "Ga", "O", "O", "O", "O", "O", "O", "Ga", "Ga", "Sn", "Sn", "Au", "Au", "Au", "Au", "Au", "Au", "Au", "Au", "Au", "Au", "Au", "Sn", "Sn", "Au", "Au", "Au", "Au", "Au", "Au", "Au", "Au", "Au", "Au", "Sn", "Sn", "Au", "Au"], "cartesian_positions_angstrom": [[1.669, 2.909, -14.909], [4.188, 1.493, -14.888], [1.678, 8.645, -14.827], [4.231, 4.353, -14.701], [1.71, 5.821, -14.645], [4.165, 7.208, -14.67], [2.499, 4.2, -12.446], [0.036, 0.103, -12.419], [2.524, 1.379, -12.186], [0.02, 2.922, -12.103], [2.541, 7.099, -12.043], [0.01, 5.735, -10.646], [2.496, 7.307, -9.571], [0.024, 2.741, -9.594], [4.206, 4.415, -9.044], [1.536, 5.75, -8.996], [4.254, 7.074, -8.975], [4.059, 1.349, -8.929], [1.733, 2.834, -8.937], [1.651, 0.112, -8.905], [2.492, 4.312, -8.098], [4.989, -0.002, -8.026], [2.493, 1.452, -7.741], [4.986, 5.747, -7.538], [3.244, 5.638, -6.755], [3.259, 3.006, -6.744], [3.459, 8.634, -6.72], [0.963, 4.332, -6.71], [0.75, 7.285, -6.692], [0.794, 1.311, -6.687], [-0.0, 2.861, -5.907], [2.495, 7.209, -5.884], [4.985, 0.012, -5.282], [2.493, 4.303, -5.296], [1.735, 8.499, -4.468], [4.224, 1.571, -4.474], [1.513, 2.879, -4.475], [4.226, 4.194, -4.487], [1.742, 5.876, -4.483], [4.007, 7.194, -4.482], [2.492, 1.439, -3.657], [0.0, 5.755, -3.657], [0.0, 2.878, -3.064], [2.492, 7.194, -3.064], [0.757, 4.445, -2.24], [3.249, 2.75, -2.24], [0.979, 1.439, -2.24], [3.249, 0.128, -2.24], [0.757, 7.066, -2.24], [3.471, 5.755, -2.24], [2.492, 4.316, -1.417], [0.0, 0.0, -1.417], [2.492, 1.439, -0.823], [0.0, 5.755, -0.823], [4.228, 1.311, 0.0], [1.736, 3.006, 0.0], [4.005, 4.316, 0.0], [1.736, 5.627, 0.0], [4.228, 7.322, 0.0], [1.513, 8.633, 0.0], [0.0, 2.878, 0.823], [2.492, 7.194, 0.823], [2.492, 4.316, 1.417], [4.984, 8.633, 1.417], [3.249, 5.884, 2.24], [0.757, 4.188, 2.24], [3.471, 2.878, 2.24], [0.757, 1.567, 2.24], [3.249, 8.505, 2.24], [0.979, 7.194, 2.24], [0.0, 5.755, 3.064], [2.492, 1.439, 3.064], [0.0, 2.878, 3.657], [2.492, 7.194, 3.657], [1.735, 2.752, 4.472], [4.225, 4.446, 4.475], [1.513, 5.756, 4.474], [4.228, 7.066, 4.476], [1.733, 0.125, 4.473], [4.007, 1.438, 4.474], [2.489, 4.318, 5.298], [4.985, 8.631, 5.303], [-0.008, 5.756, 5.898], [2.497, 1.437, 5.896], [3.251, 3.01, 6.703], [0.762, 1.305, 6.706], [3.469, 8.627, 6.709], [0.973, 4.316, 6.714], [3.237, 5.634, 6.718], [0.756, 7.316, 6.72], [0.001, 2.863, 7.523], [2.488, 7.206, 7.541], [2.49, 4.305, 8.122], [-0.004, 0.008, 8.141], [4.196, 1.562, 8.919], [4.234, 4.22, 8.933], [4.016, 7.176, 8.948], [1.525, 2.879, 8.956], [1.72, 8.5, 8.975], [1.731, 5.865, 8.995], [4.973, 5.758, 9.8], [2.494, 1.424, 9.95], [0.003, 2.883, 10.278], [2.486, 7.184, 10.342], [3.333, 2.748, 11.13], [0.937, 1.52, 11.169], [3.237, 0.048, 11.162], [3.447, 5.749, 11.224], [0.733, 4.434, 11.238], [0.759, 7.088, 11.262], [4.956, 0.121, 11.801], [2.502, 4.197, 11.818], [0.012, 5.807, 12.948], [2.487, 1.349, 14.158], [4.97, -0.014, 14.291], [2.509, 4.22, 14.272], [2.49, 7.037, 14.364], [1.587, 2.79, 16.604], [4.089, 4.237, 16.684], [4.122, 7.11, 16.756], [4.093, 1.396, 16.685], [1.58, 5.64, 16.702], [1.588, 8.552, 16.808], [0.676, 1.569, 19.267], [3.181, 5.872, 19.346], [3.178, 0.124, 19.373], [0.683, 4.439, 19.204], [0.689, 7.316, 19.354], [3.17, 3.002, 19.36], [4.806, 5.898, 21.865], [2.284, 1.568, 21.869], [2.296, 7.333, 21.933], [4.792, 3.019, 21.859], [4.788, 0.138, 21.907], [2.303, 4.468, 21.851], [3.183, 0.15, 24.43], [0.699, 4.482, 24.323], [0.69, 7.356, 24.69], [3.193, 3.034, 24.485], [3.196, 5.932, 24.459], [0.695, 1.594, 24.441]]}}, {"contact_face": "(0001)", "contact_strains_percent": [-2.8, -2.8], "area_angstrom2": 43.0, "formula": "Au31Ga36O54Sn8", "electron_barrier_eV": 1.67, "hole_barrier_eV": 2.95, "interface_energy_J_per_m2": 0.71, "k_mesh": [6, 4, 1], "largest_force_eV_per_angstrom": 0.104, "relaxation_settled": true, "thickest_mixed_layer_angstrom": 0.0, "contact_atoms": 39, "contact_atoms_over_3.6_angstrom_from_the_semiconductors": 30, "structure_from_the_learned_potential": {"lattice_angstrom": [[4.984, 0.0, 0.0], [0.0, 8.633, 0.0], [-0.058, -3.109, 39.228]], "species": ["Au", "Au", "Au", "Au", "Au", "Au", "Au", "Au", "Au", "Sn", "Sn", "Ga", "Ga", "O", "O", "O", "O", "O", "O", "Ga", "Ga", "Ga", "Ga", "O", "O", "O", "O", "O", "O", "Ga", "Ga", "Ga", "Ga", "O", "O", "O", "O", "O", "O", "Ga", "Ga", "Ga", "Ga", "O", "O", "O", "O", "O", "O", "Ga", "Ga", "Ga", "Ga", "O", "O", "O", "O", "O", "O", "Ga", "Ga", "Ga", "Ga", "O", "O", "O", "O", "O", "O", "Ga", "Ga", "Ga", "Ga", "O", "O", "O", "O", "O", "O", "Ga", "Ga", "Ga", "Ga", "O", "O", "O", "O", "O", "O", "Ga", "Ga", "Ga", "Ga", "O", "O", "O", "O", "O", "O", "Ga", "Ga", "Sn", "Sn", "Au", "Au", "Au", "Au", "Au", "Au", "Au", "Au", "Au", "Au", "Sn", "Sn", "Au", "Au", "Au", "Au", "Au", "Au", "Au", "Au", "Au", "Au", "Sn", "Sn", "Au", "Au"], "cartesian_positions_angstrom": [[0.93, 7.356, -14.604], [3.413, 5.911, -14.51], [0.918, 1.653, -14.493], [3.367, 0.178, -14.486], [3.405, 3.047, -14.465], [0.938, 4.474, -14.398], [0.061, 0.187, -12.191], [4.94, 3.01, -12.055], [2.517, 7.178, -12.054], [0.013, 5.826, -11.958], [2.494, 1.394, -10.691], [4.976, 2.994, -9.595], [2.517, 7.07, -9.571], [1.734, 0.106, -9.048], [1.763, 2.749, -9.039], [4.027, 1.438, -9.034], [4.248, 7.146, -8.978], [1.548, 5.665, -8.966], [4.14, 4.448, -8.936], [0.002, 0.003, -8.12], [2.49, 4.311, -8.061], [4.981, 5.767, -7.733], [2.498, 1.432, -7.55], [0.752, 1.328, -6.788], [0.769, 7.325, -6.767], [0.967, 4.31, -6.751], [3.461, 0.01, -6.74], [3.248, 2.975, -6.73], [3.278, 5.633, -6.714], [0.003, 2.891, -5.887], [2.491, 7.18, -5.906], [4.985, -0.014, -5.3], [2.491, 4.329, -5.291], [1.738, 8.51, -4.503], [4.235, 1.562, -4.498], [1.516, 2.878, -4.494], [4.227, 4.182, -4.484], [1.731, 5.89, -4.486], [4.003, 7.194, -4.488], [2.492, 1.439, -3.657], [0.0, 5.755, -3.657], [0.0, 2.878, -3.064], [2.492, 7.194, -3.064], [0.757, 4.445, -2.24], [3.249, 2.75, -2.24], [0.979, 1.439, -2.24], [3.249, 0.128, -2.24], [0.757, 7.066, -2.24], [3.471, 5.755, -2.24], [2.492, 4.316, -1.417], [0.0, 0.0, -1.417], [2.492, 1.439, -0.823], [0.0, 5.755, -0.823], [4.228, 1.311, 0.0], [1.736, 3.006, 0.0], [4.005, 4.316, 0.0], [1.736, 5.627, 0.0], [4.228, 7.322, 0.0], [1.513, 8.633, 0.0], [0.0, 2.878, 0.823], [2.492, 7.194, 0.823], [2.492, 4.316, 1.417], [4.984, 8.633, 1.417], [3.249, 5.884, 2.24], [0.757, 4.188, 2.24], [3.471, 2.878, 2.24], [0.757, 1.567, 2.24], [3.249, 8.505, 2.24], [0.979, 7.194, 2.24], [0.0, 5.755, 3.064], [2.492, 1.439, 3.064], [0.0, 2.878, 3.657], [2.492, 7.194, 3.657], [1.742, 2.754, 4.5], [4.231, 4.439, 4.505], [1.51, 5.755, 4.49], [4.223, 7.059, 4.486], [1.734, 0.135, 4.485], [4.008, 1.439, 4.496], [2.494, 4.33, 5.301], [4.982, 8.619, 5.292], [-0.001, 5.771, 5.907], [2.494, 1.425, 5.887], [0.789, 7.318, 6.712], [0.757, 1.346, 6.733], [0.965, 4.304, 6.746], [3.464, 0.006, 6.747], [3.26, 5.625, 6.762], [3.239, 2.989, 6.789], [4.983, 2.884, 7.551], [2.494, 7.185, 7.735], [4.99, 0.004, 8.061], [2.492, 4.315, 8.119], [1.656, 8.507, 8.934], [4.047, 7.283, 8.962], [1.759, 5.805, 8.974], [4.263, 1.572, 9.034], [4.217, 4.206, 9.05], [1.543, 2.888, 9.065], [0.028, 5.872, 9.574], [2.495, 1.322, 9.607], [0.011, 2.915, 10.675], [2.537, 7.103, 11.886], [0.049, 5.796, 12.036], [2.466, 1.285, 12.056], [0.833, 4.176, 14.253], [3.332, 2.776, 14.28], [0.81, 1.347, 14.352], [3.311, 5.611, 14.324], [3.313, 8.544, 14.418], [0.812, 7.087, 14.462], [2.499, 7.023, 16.974], [4.991, 2.726, 16.914], [4.99, 8.487, 16.972], [2.487, 4.146, 16.839], [2.505, 1.276, 17.124], [4.978, 5.592, 17.077], [0.822, 1.313, 19.571], [3.308, 5.619, 19.553], [3.327, 2.748, 19.552], [0.838, 7.057, 19.55], [3.314, 8.481, 19.609], [0.828, 4.168, 19.53], [5.018, 8.473, 22.057], [2.492, 4.158, 22.044], [2.514, 1.28, 22.183], [4.978, 5.601, 22.096], [4.996, 2.708, 22.155], [2.506, 7.038, 22.231]]}, "structure_relaxed_in_r2scan": {"lattice_angstrom": [[4.984, 0.0, 0.0], [0.0, 8.633, 0.0], [-0.001, -3.063, 39.259]], "species": ["Au", "Au", "Au", "Au", "Au", "Au", "Au", "Au", "Au", "Sn", "Sn", "Ga", "Ga", "O", "O", "O", "O", "O", "O", "Ga", "Ga", "Ga", "Ga", "O", "O", "O", "O", "O", "O", "Ga", "Ga", "Ga", "Ga", "O", "O", "O", "O", "O", "O", "Ga", "Ga", "Ga", "Ga", "O", "O", "O", "O", "O", "O", "Ga", "Ga", "Ga", "Ga", "O", "O", "O", "O", "O", "O", "Ga", "Ga", "Ga", "Ga", "O", "O", "O", "O", "O", "O", "Ga", "Ga", "Ga", "Ga", "O", "O", "O", "O", "O", "O", "Ga", "Ga", "Ga", "Ga", "O", "O", "O", "O", "O", "O", "Ga", "Ga", "Ga", "Ga", "O", "O", "O", "O", "O", "O", "Ga", "Ga", "Sn", "Sn", "Au", "Au", "Au", "Au", "Au", "Au", "Au", "Au", "Au", "Au", "Sn", "Sn", "Au", "Au", "Au", "Au", "Au", "Au", "Au", "Au", "Au", "Au", "Sn", "Sn", "Au", "Au"], "cartesian_positions_angstrom": [[0.904, 7.355, -14.603], [3.369, 5.888, -14.468], [0.896, 1.627, -14.481], [3.334, 0.156, -14.488], [3.377, 3.03, -14.44], [0.892, 4.467, -14.368], [0.025, 0.191, -12.152], [4.961, 3.011, -12.036], [2.506, 7.221, -12.042], [0.018, 5.883, -11.924], [2.482, 1.384, -10.699], [4.974, 2.995, -9.582], [2.52, 7.073, -9.557], [1.736, 0.105, -9.015], [1.759, 2.759, -9.004], [4.028, 1.443, -8.989], [4.243, 7.144, -8.928], [1.554, 5.671, -8.932], [4.144, 4.445, -8.896], [0.006, 0.009, -8.103], [2.49, 4.309, -8.042], [4.983, 5.768, -7.712], [2.502, 1.433, -7.558], [0.76, 1.326, -6.757], [0.771, 7.326, -6.738], [0.968, 4.315, -6.72], [3.461, 0.016, -6.71], [3.241, 2.973, -6.698], [3.279, 5.632, -6.685], [0.002, 2.888, -5.886], [2.494, 7.184, -5.9], [4.986, -0.012, -5.3], [2.492, 4.329, -5.286], [1.734, 8.51, -4.484], [4.236, 1.562, -4.482], [1.515, 2.878, -4.48], [4.226, 4.183, -4.468], [1.732, 5.887, -4.47], [4.007, 7.198, -4.472], [2.492, 1.439, -3.657], [0.0, 5.755, -3.657], [0.0, 2.878, -3.064], [2.492, 7.194, -3.064], [0.757, 4.445, -2.24], [3.249, 2.75, -2.24], [0.979, 1.439, -2.24], [3.249, 0.128, -2.24], [0.757, 7.066, -2.24], [3.471, 5.755, -2.24], [2.492, 4.316, -1.417], [0.0, 0.0, -1.417], [2.492, 1.439, -0.823], [0.0, 5.755, -0.823], [4.228, 1.311, 0.0], [1.736, 3.006, 0.0], [4.005, 4.316, 0.0], [1.736, 5.627, 0.0], [4.228, 7.322, 0.0], [1.513, 8.633, 0.0], [0.0, 2.878, 0.823], [2.492, 7.194, 0.823], [2.492, 4.316, 1.417], [4.984, 8.633, 1.417], [3.249, 5.884, 2.24], [0.757, 4.188, 2.24], [3.471, 2.878, 2.24], [0.757, 1.567, 2.24], [3.249, 8.505, 2.24], [0.979, 7.194, 2.24], [0.0, 5.755, 3.064], [2.492, 1.439, 3.064], [0.0, 2.878, 3.657], [2.492, 7.194, 3.657], [1.744, 2.756, 4.483], [4.228, 4.438, 4.484], [1.515, 5.751, 4.472], [4.224, 7.062, 4.469], [1.735, 0.135, 4.468], [4.009, 1.439, 4.48], [2.496, 4.328, 5.297], [4.984, 8.62, 5.285], [0.006, 5.767, 5.9], [2.495, 1.426, 5.885], [0.796, 7.318, 6.68], [0.754, 1.35, 6.704], [0.969, 4.3, 6.717], [3.47, 0.007, 6.72], [3.266, 5.62, 6.733], [3.246, 2.988, 6.763], [4.989, 2.886, 7.554], [2.503, 7.181, 7.712], [4.998, 0.003, 8.039], [2.5, 4.312, 8.101], [1.67, 8.51, 8.888], [4.061, 7.275, 8.922], [1.758, 5.805, 8.925], [4.27, 1.558, 9.008], [4.217, 4.207, 9.028], [1.55, 2.884, 9.025], [0.04, 5.878, 9.579], [2.5, 1.312, 9.61], [0.025, 2.906, 10.666], [2.519, 7.1, 11.937], [0.039, 5.728, 12.04], [2.452, 1.314, 12.047], [0.806, 4.171, 14.286], [3.3, 2.781, 14.278], [0.772, 1.323, 14.332], [3.287, 5.596, 14.322], [3.262, 8.547, 14.415], [0.774, 7.084, 14.457], [2.45, 7.049, 16.991], [4.952, 2.744, 16.914], [4.944, 8.505, 16.954], [2.448, 4.169, 16.836], [2.464, 1.289, 17.155], [4.936, 5.606, 17.123], [0.833, 1.304, 19.614], [3.299, 5.615, 19.573], [3.332, 2.737, 19.576], [0.842, 7.057, 19.592], [3.324, 8.487, 19.639], [0.822, 4.16, 19.545], [4.962, 8.48, 22.097], [2.459, 4.157, 22.034], [2.456, 1.28, 22.278], [4.94, 5.602, 22.13], [4.949, 2.705, 22.199], [2.462, 7.025, 22.258]]}}], "run_times": ["structure search with the learned potential PET-MAD, 2 runs (129 to 141 atoms): 618 to 622 s each on 16 vCPUs (Intel Xeon).", "r²SCAN relaxation in our DFT code, 2 runs (129 to 141 atoms): 196 to 233 s each on 16 vCPUs (AMD EPYC).", "r²SCAN single point in our DFT code (141 atoms): 879 s on 16 vCPUs (AMD EPYC).", "r²SCAN single point in our DFT code (129 atoms): 254 s on 16 vCPUs (Intel Xeon)."]}